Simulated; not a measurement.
{"material": "amorphous SiO₂/largely crystalline HfO₂ with an oxide layer of 75% Dy and 25% Ce", "family": "dipole layers between amorphous silica and largely crystalline hafnia", "design": {"dopant": "Ce", "codopant": "Dy", "share": 75}, "added_cations_1e14_per_cm2": {"Ce": 1.81, "Dy": 5.44}, "method": "Learned potentials made this structure. NEP89 quenched the two films, and PET-MAD relaxed them, and then, with every mass set to 25 u, melted the middle of the stack at 5000 K, held it at 3200 K for 4.5 ps, cooled it to 1400 K in 9 ps and then to 100 K, and relaxed it. r²SCAN in our DFT code at 500 eV (PAW, Γ point, dipole correction) then relaxed it for up to 12 steps, towards 0.12 eV/Å. Atoms tagged 0 stayed where the potentials put them, and those tagged 2 moved as one body. The undoped stacks' and crystalline oxides' values were calculated beforehand in our DFT code, with the same PAW files. A threshold shift is the vacuum step of a blank, which is the same stack with a layer of HfO₂, less this stack's. The learned potential is poor for open 4f shells, so it melted Y in place of Dy, and only the DFT relaxation tells the two apart. There Dy is trivalent, with its 4f electrons held in the core, so their levels are left out of the gap.", "check_against_measurements": "This method missed its check: for six elements, differences between mean shifts were 0.32 V off, where 0.25 was allowed and predicting no change gives 0.44. That supports a large change's direction, and not its size. The other quantities are unchecked. No measured shift was compared for Ce. Measured with Dy alone, in other stacks: about −0.25 V from a 1 nm cap, of which an unknown share reached the interface (Van Elshocht et al., Journal of Vacuum Science and Technology B 27, 209, 2009).", "limits": "There is no silicon channel, gate metal or fixed charge, and the layer was put at the interface by hand. The potentials have no explicit long-range electrostatics. PET-MAD's energies favour large dipoles more than r²SCAN's do, so it probably exaggerates differences between layers. The slab's free faces can set its gap. The melt's height is fixed by an assumed volume for each oxide, which the added thickness mostly repeats.", "note": "This is one small glass. Its step scatters from glass to glass by 0.6 to 1.2 V, depending on the layer, so only the mean of many is a prediction. A state's shares are as our DFT code divides it among the atoms, and another division would give other shares.", "caution": "Some of these results are doubtful; see the notes after them.", "zero_of_the_shifts": "The blank only adds HfO₂ to HfO₂, which should shift nothing, yet its vacuum step lies 0.26 ± 0.05 V from that of the stack with no layer, for an unknown cause. So the zero of these shifts is unsure by about that much, and those from the blank were mostly more negative than the measured ones.", "threshold_shift_of_all_cells_V": {"mean": -0.515, "standard_error": 0.065, "cells": 123, "mean_from_the_stack_with_no_layer": -0.246}, "r2SCAN": {"vacuum_step_hafnia_less_silica_eV": -2.03, "slab_gap_eV": 1.521, "highest_filled_state_shares": {"O": 0.94, "Si": 0.01, "Hf": 0.01, "Dy": 0.03, "Ce": 0.01}, "lowest_empty_state_shares": {"O": 0.04, "Si": 0.0, "Hf": 0.0, "Dy": 0.0, "Ce": 0.96}, "threshold_shift_V": 0.569, "largest_force_left_eV_per_angstrom": 0.094, "dopants": {"Ce": {"effective_coordination_number": 3.34, "oxygen_bond_angstrom": 2.11, "share_of_its_oxygens_on_Si": 0.5, "share_of_its_oxygens_on_Hf": 0.25}, "Dy": {"effective_coordination_number": 5.54, "oxygen_bond_angstrom": 2.28, "share_of_its_oxygens_on_Si": 0.42, "share_of_its_oxygens_on_Hf": 0.54}}, "Si_O_Si_bridges": 40, "oxygens_on_one_Si": 16, "O_O_bonds": 0}, "structure_from_the_learned_potentials": {"cell_angstrom": [10.5, 10.5, 29.0], "elements": "O Si O O O O O O O O O O O Si Si Si O O Si Si O O O O Si Si O Si Si O Si O Si O O O O Si O Si Si O O O Si O O O O O Si O O O O O O O Si O Si O Si O O Si Si Si Si O O O Hf O O Hf Hf O O O O O O O O O O O O Hf O O O Hf O Hf O O O O O O Hf O Hf O O Hf Hf Hf O O Hf O O O Hf Hf O O O O Hf O Hf Hf O Hf O Hf O Hf O O Hf Hf O O O Hf O O O Hf O O O Dy Dy Ce O Dy Dy O O O O O O Dy O Dy O O Ce", "tags": "011001110001000011001101111100011001001110000010100101100001111000110011111211222221112122211112112122211122112122221122112121221122211222111212111111111111111111111", "positions_angstrom": [[9.02, 7.674, 5.974], [7.377, 6.786, 11.341], [0.982, 6.973, 10.658], [6.569, 7.898, 8.584], [5.704, 0.952, 7.626], [3.538, 6.873, 10.614], [3.916, 8.672, 12.69], [2.665, 2.006, 9.137], [7.184, 9.766, 6.036], [5.627, 4.313, 5.408], [6.888, 3.154, 7.293], [1.121, 2.77, 11.034], [9.786, 10.264, 5.934], [10.114, 6.482, 6.312], [3.222, 9.884, 6.254], [6.782, 3.162, 5.664], [7.98, 5.531, 16.833], [1.785, 9.191, 15.318], [4.653, 4.762, 6.674], [9.652, 3.538, 5.949], [6.066, 6.275, 10.451], [7.088, 7.806, 12.5], [3.261, 10.345, 7.806], [5.833, 2.66, 9.669], [3.733, 7.106, 12.234], [2.231, 6.403, 9.756], [2.1, 10.235, 10.311], [9.447, 2.976, 16.5], [9.175, 4.836, 8.571], [6.327, 1.685, 5.174], [5.993, 0.391, 6.102], [7.284, 9.997, 10.126], [0.054, 1.941, 11.951], [0.166, 2.249, 5.807], [3.303, 5.57, 6.249], [0.028, 5.409, 12.489], [5.41, 5.811, 7.64], [2.508, 6.942, 6.666], [0.339, 8.021, 13.175], [5.063, 2.391, 11.075], [7.795, 8.718, 9.287], [2.224, 7.022, 8.259], [3.272, 8.268, 6.174], [9.987, 6.098, 7.904], [8.67, 9.215, 6.465], [1.891, 0.118, 5.633], [8.027, 5.384, 11.885], [4.352, 3.371, 7.51], [0.986, 1.38, 13.164], [10.084, 5.055, 5.502], [0.534, 0.724, 6.336], [9.708, 4.45, 10.056], [1.067, 7.062, 5.955], [9.63, 0.792, 11.34], [6.085, 2.869, 12.228], [8.748, 9.251, 8.086], [8.274, 3.358, 5.093], [9.363, 3.619, 7.532], [5.638, 2.512, 8.099], [3.714, 3.345, 11.149], [0.409, 8.443, 14.746], [2.347, 6.497, 12.859], [9.401, 4.591, 11.653], [4.597, 10.316, 5.534], [0.81, 0.624, 7.966], [6.348, 6.304, 8.84], [2.381, 3.231, 10.141], [0.87, 6.763, 12.274], [2.168, 0.381, 8.856], [7.698, 5.417, 8.835], [8.413, 7.598, 10.319], [2.184, 4.756, 9.606], [6.766, 3.915, 16.895], [7.999, 2.642, 15.782], [7.231, 8.618, 20.304], [1.89, 0.654, 23.475], [1.564, 0.034, 19.927], [0.036, 3.343, 20.268], [3.639, 7.053, 23.906], [3.638, 9.86, 23.847], [7.137, 9.862, 23.855], [7.14, 1.803, 23.905], [3.639, 4.61, 23.852], [9.911, 9.695, 15.082], [7.091, 3.398, 20.251], [3.301, 5.736, 19.786], [8.879, 4.657, 21.899], [9.325, 10.176, 17.582], [8.888, 7.378, 22.091], [8.888, 0.656, 23.477], [5.388, 9.905, 21.893], [2.911, 7.394, 17.547], [1.654, 9.64, 18.167], [5.783, 9.974, 19.757], [0.347, 8.601, 20.183], [1.889, 5.905, 23.479], [2.642, 1.132, 16.473], [2.914, 4.537, 14.834], [8.878, 9.906, 21.893], [5.483, 10.083, 15.565], [7.137, 4.613, 23.86], [5.388, 4.657, 21.898], [5.39, 0.655, 23.478], [2.683, 3.936, 17.72], [5.31, 4.398, 19.768], [4.302, 0.353, 18.687], [3.639, 1.801, 23.905], [0.14, 3.241, 22.379], [0.628, 10.447, 16.604], [1.829, 4.167, 19.598], [1.887, 4.652, 21.896], [10.286, 4.328, 16.262], [3.641, 8.491, 22.376], [1.89, 2.126, 22.087], [5.389, 7.378, 22.093], [1.886, 9.901, 21.892], [2.236, 7.38, 19.349], [8.82, 2.214, 19.821], [0.137, 9.86, 23.844], [0.14, 7.053, 23.905], [7.478, 0.584, 19.521], [5.426, 2.993, 18.139], [0.14, 8.49, 22.375], [5.106, 7.28, 15.994], [7.139, 3.246, 22.382], [9.915, 6.149, 17.236], [7.14, 7.054, 23.907], [3.64, 3.242, 22.379], [10.161, 0.626, 19.908], [8.988, 9.325, 19.437], [0.141, 1.802, 23.904], [8.888, 5.907, 23.482], [5.391, 2.128, 22.093], [3.445, 8.758, 20.24], [6.805, 7.289, 17.216], [5.39, 5.906, 23.483], [8.889, 2.13, 22.091], [0.138, 4.611, 23.85], [5.739, 5.542, 18.148], [3.533, 2.069, 18.017], [3.721, 3.255, 20.211], [1.889, 7.375, 22.089], [1.934, 1.865, 19.195], [7.139, 8.495, 22.379], [7.342, 10.407, 13.593], [3.503, 2.116, 13.7], [4.86, 6.265, 13.027], [3.773, 5.622, 16.575], [3.946, 9.343, 16.831], [7.503, 0.708, 11.794], [8.77, 7.578, 18.245], [5.858, 8.324, 14.108], [7.746, 10.378, 15.747], [0.127, 7.193, 15.758], [8.828, 3.045, 18.031], [5.856, 8.818, 18.14], [5.514, 4.329, 15.527], [9.427, 3.108, 12.351], [4.794, 0.828, 11.309], [4.739, 4.115, 13.493], [0.778, 5.832, 18.779], [2.971, 0.154, 12.246], [0.005, 1.808, 16.148], [7.548, 8.24, 15.692], [1.926, 2.725, 14.81]]}, "structure_after_r2SCAN": {"cell_angstrom": [10.5, 10.5, 29.0], "elements": "O Si O O O O O O O O O O O Si Si Si O O Si Si O O O O Si Si O Si Si O Si O Si O O O O Si O Si Si O O O Si O O O O O Si O O O O O O O Si O Si O Si O O Si Si Si Si O O O Hf O O Hf Hf O O O O O O O O O O O O Hf O O O Hf O Hf O O O O O O Hf O Hf O O Hf Hf Hf O O Hf O O O Hf Hf O O O O Hf O Hf Hf O Hf O Hf O Hf O O Hf Hf O O O Hf O O O Hf O O O Dy Dy Ce O Dy Dy O O O O O O Dy O Dy O O Ce", "tags": "011001110001000011001101111100011001001110000010100101100001111000110011111211222221112122211112112122211122112122221122112121221122211222111212111111111111111111111", "positions_angstrom": [[9.02, 7.674, 5.974], [7.352, 6.757, 11.336], [0.86, 6.873, 10.594], [6.569, 7.898, 8.584], [5.704, 0.952, 7.626], [3.43, 6.784, 10.585], [3.802, 8.634, 12.613], [2.665, 1.987, 9.124], [7.184, 9.766, 6.036], [5.627, 4.313, 5.408], [6.888, 3.154, 7.293], [1.056, 2.654, 11.008], [9.786, 10.264, 5.934], [10.114, 6.482, 6.312], [3.222, 9.884, 6.254], [6.782, 3.162, 5.664], [7.595, 5.257, 16.702], [1.441, 8.907, 15.232], [4.653, 4.762, 6.674], [9.652, 3.538, 5.949], [6.04, 6.262, 10.441], [7.025, 7.704, 12.54], [3.261, 10.345, 7.806], [5.802, 2.65, 9.679], [3.586, 7.07, 12.181], [2.134, 6.335, 9.71], [2.049, 10.223, 10.298], [9.094, 2.703, 16.336], [9.175, 4.836, 8.571], [6.327, 1.685, 5.174], [5.993, 0.391, 6.102], [7.182, 9.982, 10.093], [-0.07, 1.818, 11.852], [0.166, 2.249, 5.807], [3.303, 5.57, 6.249], [0.034, 5.218, 12.441], [5.41, 5.811, 7.64], [2.508, 6.942, 6.666], [0.004, 7.836, 13.055], [4.984, 2.383, 11.053], [7.782, 8.723, 9.28], [2.224, 7.022, 8.259], [3.272, 8.268, 6.174], [9.987, 6.098, 7.904], [8.67, 9.215, 6.465], [1.891, 0.118, 5.633], [8.017, 5.347, 11.844], [4.352, 3.371, 7.51], [0.802, 1.231, 13.096], [10.084, 5.055, 5.502], [0.534, 0.724, 6.336], [9.684, 4.368, 10.032], [1.067, 7.062, 5.955], [9.48, 0.706, 11.228], [5.936, 2.846, 12.261], [8.748, 9.251, 8.086], [8.274, 3.358, 5.093], [9.363, 3.619, 7.532], [5.638, 2.512, 8.099], [3.626, 3.335, 11.126], [0.057, 8.21, 14.633], [2.192, 6.542, 12.84], [9.343, 4.488, 11.616], [4.597, 10.316, 5.534], [0.81, 0.624, 7.966], [6.348, 6.304, 8.84], [2.296, 3.188, 10.118], [0.721, 6.654, 12.201], [2.168, 0.381, 8.856], [7.698, 5.417, 8.835], [8.38, 7.621, 10.346], [2.075, 4.693, 9.554], [6.413, 3.625, 16.764], [7.649, 2.379, 15.615], [6.82, 8.264, 20.14], [1.472, 0.274, 23.303], [1.185, -0.281, 19.779], [-0.373, 2.999, 20.1], [3.222, 6.672, 23.734], [3.221, 9.479, 23.675], [6.72, 9.481, 23.683], [6.723, 1.423, 23.733], [3.222, 4.23, 23.68], [9.57, 9.464, 14.976], [6.682, 3.023, 20.082], [2.879, 5.383, 19.583], [8.462, 4.276, 21.727], [8.99, 9.931, 17.488], [8.471, 6.998, 21.919], [8.471, 0.276, 23.305], [4.97, 9.524, 21.721], [2.516, 7.096, 17.398], [1.286, 9.324, 18.033], [5.382, 9.635, 19.615], [-0.05, 8.252, 20.016], [1.472, 5.524, 23.307], [2.287, 0.839, 16.316], [2.576, 4.411, 14.719], [8.461, 9.525, 21.721], [5.176, 9.877, 15.536], [6.72, 4.232, 23.688], [4.971, 4.276, 21.726], [4.973, 0.275, 23.306], [2.284, 3.59, 17.512], [4.907, 4.053, 19.608], [3.861, 0.028, 18.61], [3.222, 1.42, 23.733], [-0.277, 2.861, 22.207], [0.292, 10.195, 16.484], [1.403, 3.826, 19.396], [1.47, 4.272, 21.724], [9.912, 4.066, 16.1], [3.224, 8.11, 22.204], [1.473, 1.746, 21.915], [4.972, 6.997, 21.921], [1.469, 9.521, 21.72], [1.808, 7.055, 19.178], [8.427, 1.87, 19.648], [-0.28, 9.48, 23.672], [-0.277, 6.672, 23.733], [7.079, 0.235, 19.352], [5.024, 2.688, 17.959], [-0.278, 8.109, 22.203], [4.76, 7.031, 15.869], [6.722, 2.866, 22.21], [9.52, 5.88, 17.066], [6.723, 6.674, 23.735], [3.223, 2.861, 22.207], [9.78, 0.295, 19.822], [8.599, 9.012, 19.304], [-0.276, 1.421, 23.732], [8.471, 5.526, 23.31], [4.974, 1.748, 21.921], [3.036, 8.381, 20.091], [6.433, 7.02, 17.102], [4.973, 5.525, 23.311], [8.472, 1.749, 21.919], [-0.279, 4.23, 23.678], [5.379, 5.236, 18.039], [3.154, 1.742, 17.885], [3.312, 2.901, 20.032], [1.472, 6.995, 21.917], [1.502, 1.544, 19.0], [6.722, 8.115, 22.207], [7.043, 10.283, 13.564], [3.265, 2.029, 13.655], [4.691, 6.205, 12.973], [3.448, 5.35, 16.521], [3.566, 9.033, 16.682], [7.363, 0.635, 11.793], [8.4, 7.298, 18.11], [5.636, 8.16, 14.041], [7.408, 10.199, 15.696], [-0.264, 6.943, 15.612], [8.468, 2.725, 17.866], [5.383, 8.475, 18.031], [5.172, 4.103, 15.431], [9.319, 2.992, 12.285], [4.698, 0.822, 11.272], [4.441, 4.048, 13.405], [0.361, 5.503, 18.608], [2.89, 0.12, 12.221], [-0.336, 1.552, 15.994], [7.221, 8.041, 15.659], [1.643, 2.571, 14.759]]}, "notes_on_the_results": {"known_limit": "Where our DFT code holds a lanthanide's 4f shell in the core, it uses pslibrary's PAW files with an added f projector. That projector was set by agreement with VASP, so a repeat in VASP isn't wholly independent. "}, "run_times": ["melt and quench of 2 cells with the learned potential PET-MAD, 64 runs (165 atoms): 2,135 to 6,013 s each on 4 vCPUs (AMD EPYC, Intel Xeon).", "r²SCAN relaxation in our DFT code, 128 runs (165 atoms): 300 to 4,334 s each on 16 vCPUs (AMD EPYC, Intel Xeon).", "HSE06 single point in our DFT code, 4 runs (165 atoms): 596 to 1,143 s each on 16 vCPUs (AMD EPYC, Intel Xeon)."]}